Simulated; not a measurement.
{"formula": "LaYFe2Si2", "space_group": "P4mm", "property": "magnetic ground state among collinear orders", "method": {"name": "r²SCAN", "program": "dft", "known_error": "On metals of V to Ni other than oxides and halides in our tests, it told rightly whether a magnet has a net moment or is an antiferromagnet in 82 of 96, made strong magnets' net moments 14% too large on average, and gave moments to 13 of 22 that have no magnetic order. Its competing phases and elements may have used any of our builds. Put on one zero, their energies agreed within 0.13 meV per atom in nine of ten, but about one magnetic run in fifty ended in another state."}, "notes": ["The moments are spins alone, and a site's is that within a sphere whose radius is about 0.4 of its atom's shortest bond.", "r²SCAN puts the magnetic metals Cr, Fe and Co too low in energy beside many of their compounds, so one that has been made can seem unstable, most of all where that element is among its competing phases.", "Plain r²SCAN's moments in the antiferromagnetic metals that we tested were about right where the measured ones are large, but 1 to 2 μB too high where those are about 2 μB or less. Plain r²SCAN also gives moments, small or large, to many metals that have no magnetic order."], "caution": "Some of these results are doubtful; see the notes after them.", "structure": {"cell": {"a": 4.127, "c": 6.884}, "sites": [["La", "1a", 0, 0, 0], ["Y", "1b", 0.5, 0.5, 0.3636], ["Fe", "2c", 0.5, 0, 0.6643], ["Si", "1a", 0, 0, 0.4827], ["Si", "1b", 0.5, 0.5, 0.8437]], "relaxed_in": "r²SCAN", "starting_structure": "a calculated one from the Open Quantum Materials Database"}, "values": {"magnetic_order": "antiferromagnetic", "kind_of_order_is_decided_in_this_method": true, "net_moment_μB_per_formula_unit": 0.0, "site_moments_μB": {"Fe": [2.34, -2.34]}, "list_of_orders": [{"order": "the ground state's order (spins opposed in half of the Fe–Fe pairs at 2.92 Å, all at 4.13 Å and none at 6.88 Å)", "energy_meV_per_magnetic_atom": -184}, {"order": "spins opposed in half of the Fe–Fe pairs at 2.92 Å, all at 4.13 Å and all at 6.88 Å", "energy_meV_per_magnetic_atom": -180}, {"order": "spins opposed in all of the Fe–Fe pairs at 2.92 Å, none at 4.13 Å and all at 6.88 Å", "energy_meV_per_magnetic_atom": -148}, {"order": "spins opposed in all of the Fe–Fe pairs at 2.92 Å, none at 4.13 Å and none at 6.88 Å", "energy_meV_per_magnetic_atom": -112}, {"order": "parallel spins", "energy_meV_per_magnetic_atom": 0}]}, "ground_state": {"method": "r²SCAN", "program": "dft", "energy_above_hull_meV_per_atom": 81}, "notes_on_the_results": {"notes": ["By their coarse meshes of k-points, the list's energies can be several meV off.", "Spins are opposed in half of the Fe–Fe pairs at 2.92 Å and in all at 4.13 Å. The spins form alternating (110) layers, 2.9 Å apart.", "This is the lowest state found from 23 collinear starts. The list's distances and energies, per Fe, are from rougher runs with fewer k-points, on one structure close to the final one. With the two compared states relaxed and with the full k-points, this state lies 83 meV per Fe below parallel spins. The list leaves out further states, from −73 up.", "Parallel spins gain 42 meV per Fe over the state without moments, to which they first led, when they are relaxed from the opposed order's symmetrised structure and larger moments. That shifts atoms by up to 0.25 Å, and the gain includes any tilts or other moves that come with it. The comparison of the orders is with that state.", "In its magnetic order, a distortion strains the crystal by up to 0.8%, which is averaged out in the structure that is given."]}}